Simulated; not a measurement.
{"step": "Al(dmap)(CH3)* → Al(dmap)* + CH3*", "abbreviations": {"dmap": "1-dimethylamino-2-propoxide, C5H12NO"}, "face": "η₂-CuAl(001)", "about": "Part of a network of reactions for the thermal atomic layer deposition of CuAl on itself. The slab was cut from the crystal at rev-vdW-DF2's lattice (a = 12.064, b = 4.085, c = 6.914 Å), and is 11.3 Å thick, with its lowest 70% of atoms held and Al and Cu outermost. That cell is monoclinic, with β = 124.9°. In rev-vdW-DF2 it had the lowest surface energy of 43 endings of 6 low-index faces that aren't polar, each in its smallest cell, at chemical potentials midway between those of the film's equilibria with its two neighbouring solids. In rev-vdW-DF2's tests of this slab with Cl, CO and an adatom, a finer k-mesh than the energies' moved an energy of adsorption by up to 0.02 eV (1.6%), a wider cell (where the site was the same) by 0.01 eV (1.1%), and more held layers by 0.05 eV (3.6%), where the percentages are of those energies' mean size. The film is taken to be this form of the crystal, though it may grow in another, or be amorphous.", "method": "Plane-wave PAW DFT in our DFT code. rev-vdW-DF2 made the structures and vibrations, from starts that learned potentials proposed, and r²SCAN+rVV10, optB88-vdW and RPBE are single points on those structures. optB88-vdW is close kin to rev-vdW-DF2, so their agreement shows little, and RPBE has no dispersion, so it binds large fragments too weakly. A star marks what is adsorbed. Each fragment is alone in its cell on a clean face, where a film that grows is crowded and rough. Energies are electronic, with no zero-point energy unless they say so. The slab is Al60Cu55, with its lowest 80 atoms held, in a cell of 1.23 nm² by 30 Å, with a dipole correction. Its k-mesh is 2×2 shifted for structures and 3×3 shifted for energies, which are extrapolated from a Gaussian smearing of 0.2 eV. Each energy had a search for lower electronic states. rev-vdW-DF2's also tested for a magnet, and the other methods have spin only where it found one. Wavenumbers are with the slab held still, so by the reduced mass the stretch of a bond to one of its atoms is too low, by up to about half where that atom is much the lighter. Reactants and products are each at their lowest found, and apart, from runs that aren't among those timed here. Atoms count as bonded within 1.22 times the sum of their covalent radii plus 0.1 Å, and hollows of different stacking aren't told apart.", "search": "The learned potential PET-MAD began 18 scans and 40 guesses with the bonds half made, and refined the lowest, which it also tried at 24 other places. Another learned potential climbed from 32 copies of the lowest tops. DFT tried 3 of the lowest paths, and a lower one may exist. Moves between sites and conformers are taken to be faster than the step. One calculator jumped between all these structures, which is the likely cause of any warning on its trajectory's energy.", "known_errors": ["Against 15 barriers of small molecules on Ru, Rh, Ir and NiAl, derived from measurements (three are those of functionals that match molecular beams, one of them RPBE), the mean absolute error was 0.41 eV (46% of the mean size) in rev-vdW-DF2, 0.50 (55%) in r²SCAN+rVV10, 0.35 (39%) in optB88-vdW and 0.16 (18%) in RPBE. On average rev-vdW-DF2 put the 7 from the gas 0.56 eV (77%) too low, the 5 splittings on the surface 0.29 eV (31%) too low and the 3 recombinations 0.28 eV (22%) too high. In rev-vdW-DF2, 29 differences between them of over 0.2 eV (0.87 on average) were 58% off, and 86% had the right sign. So rev-vdW-DF2 missed our pass mark (0.2 eV and 25%, with differences under 50% off and 85% right in sign). RPBE met it. Trends between faces are barely tested. No measured case had a halogen, a precursor or a large ligand, or was on Mo or a silicide.", "In all 26 whole reactions that were checked against tabulated enthalpies (of metal halides, carbonyls and RuO₄), all four methods put the way from the gaseous precursor to the film too far uphill, by a mean 1.6 to 1.9 eV a molecule (47% to 57% of the mean size). Their spread doesn't show this error, and how it's shared among the steps is unknown.", "A random 162 steps were searched again on PET-MAD alone, about three times as hard and from another seed. In rev-vdW-DF2 its top was over 0.1 eV lower (about 14% of a typical barrier) in 24, and that much higher in 11. Only 10 of the lower ones were converged saddles that lead to the products, and those were at most 0.5 eV lower.", "As a test of the program alone, VASP made r²SCAN+rVV10 single points on the same structures for 1099 steps of smaller fragments without spin. Its barriers differed from our DFT code's by a mean 0.004 eV (0.6% of their mean size), and by at most 0.03."], "outcome": "The top is a saddle that was converged on DFT's forces, with a negative curvature along its mode. DFT relaxations from its two sides gave the structures before and after it. Those could stop at 0.05 eV/Å, so either may be a shelf and no true minimum.", "top_above_the_reactants_eV": {"rev-vdW-DF2": 0.84, "r²SCAN+rVV10": 0.86, "optB88-vdW": 0.91, "RPBE": 0.81, "range": "0.10 eV, 12% of their mean size (0.07 eV without RPBE)"}, "reaction_energy_eV": {"rev-vdW-DF2": -0.08, "r²SCAN+rVV10": -0.1, "optB88-vdW": -0.04, "RPBE": -0.14, "range": "0.10 eV, of values near zero (0.06 eV without RPBE)", "signs": "agree"}, "rates": {"about": "By transition-state theory, at kT/h over the highest in free energy of the top and the two sides, with no tunnelling, diffusion or count of equivalent paths. Where two fragments meet, a constant is per site, and is to be multiplied by both coverages. The adsorbate's atoms vibrate harmonically on a rigid slab, with imaginary modes and those under 50 cm⁻¹ raised to that, which understates the entropy of what is loosely bound.", "°C": [200, 300, 400], "forward": {"rev-vdW-DF2_zero_point_change_to_the_top_eV": -0.04, "rev-vdW-DF2_prefactor_over_the_top_at_300_°C_per_s": "5.7e+12", "log10_rate_constant_per_s": {"rev-vdW-DF2": [4.2, 5.8, 6.8], "r²SCAN+rVV10": [4.0, 5.6, 6.7], "optB88-vdW": [3.5, 5.1, 6.3], "RPBE": [4.6, 6.0, 7.0], "range": [1.1, 0.9, 0.7], "range_without_RPBE": [0.7, 0.7, 0.5]}}, "backward": {"rev-vdW-DF2_zero_point_change_to_the_top_eV": -0.04, "rev-vdW-DF2_prefactor_over_the_top_at_300_°C_per_s": "2.9e+12", "log10_rate_constant_per_s": {"rev-vdW-DF2": [3.1, 4.7, 5.9], "r²SCAN+rVV10": [2.7, 4.4, 5.6], "optB88-vdW": [2.7, 4.5, 5.7], "RPBE": [2.8, 4.5, 5.7], "range": [0.4, 0.3, 0.3], "range_without_RPBE": [0.4, 0.3, 0.3]}}}, "in_rev-vdW-DF2": {"apart": {"Al(dmap)(CH3)*": "Al to 2 Al; O to 1 Al", "Al(dmap)*": "Al to 3 Al and 2 Cu; O to 1 Al", "CH3*": "C to 1 Al"}, "along_the_path": {"before": {"eV_against_the_top_on_the_structures_mesh": -0.75, "parting_Al1–C2_Å": 1.99, "bonded": "Al to 1 Al and 1 Cu; O to 1 Al"}, "top": {"eV_against_the_top_on_the_structures_mesh": 0.0, "parting_Al1–C2_Å": 2.82, "bonded": "Al to 2 Al and 1 Cu; C to 1 Al; O to 1 Al"}, "after": {"eV_against_the_top_on_the_structures_mesh": -0.08, "parting_Al1–C2_Å": 3.56, "bonded": "Al to 2 Al and 1 Cu; C to 1 Al; O to 1 Al"}}, "at_the_top": {"bonds_to_the_slab_Å": {"Al1–Cu(s)": [2.26], "Al1–Al(s)": [2.81, 3.03], "C2–Al(s)": [2.05], "O12–Al(s)": [1.95]}, "own_bonds_Å": {"C6–C10": 1.52, "Al1–O12": 1.86, "C10–O12": 1.44, "C10–C13": 1.53, "Al1–N16": 2.12, "C13–N16": 1.49, "N16–C17": 1.48, "N16–C21": 1.49}, "bader_charge_e": -0.27, "bader_charges_e": {"Al1": 1.52, "C2": -0.71, "C6": 0.02, "C10": 0.47, "O12": -1.43, "C13": 0.29, "N16": -1.13, "C17": 0.3, "C21": 0.27}, "work_function_eV": {"clean": 4.09, "with_it": 2.19}, "d_band_centre_of_the_bonded_atoms_when_clean_eV": -3.45, "largest_move_of_a_slab_atom_Å": 0.38, "wavenumbers_cm-1": "45i 44 52 65 110 116 125 143 150 180 189 212 227 246 251 289 295 360 402 406 411 465 486 529 541 588 630 804 843 905 918 983 1006 1047 1067 1078 1114 1138 1161 1173 1232 1256 1295 1323 1351 1357 1369 1393 1398 1414 1421 1428 1430 1434 1445 1453 1457 2849 2871 2905 2916 2918 2928 2933 2952 2976 2997 3001 3007 3013 3025 3037", "structure_Å": "Al1 0.00 0.00 2.03; C2 2.80 0.27 2.28; H3 3.85 0.61 2.32; H4 2.22 1.15 2.64; H5 2.70 -0.55 3.01; C6 -0.95 3.83 3.24; H7 -1.45 4.23 4.14; H8 0.14 4.00 3.32; H9 -1.31 4.40 2.37; C10 -1.25 2.36 3.08; H11 -2.33 2.22 2.86; O12 -0.51 1.79 1.97; C13 -0.83 1.55 4.30; H14 -1.49 1.75 5.16; H15 0.20 1.84 4.58; N16 -0.81 0.10 3.98; C17 -0.04 -0.67 4.99; H18 0.98 -0.27 5.04; H19 -0.52 -0.60 5.98; H20 0.00 -1.72 4.68; C21 -2.19 -0.45 3.88; H22 -2.71 -0.36 4.84; H23 -2.75 0.09 3.10; H24 -2.13 -1.51 3.59; Cu(s) -0.03 -0.66 -0.14; Al(s) -1.05 1.75 0.10; Al(s) 2.50 -0.34 0.35"}}, "run_times": ["a search for a fragment's poses with the learned potential PET-MAD (139 atoms): 1,414 s on 16 vCPUs (Intel Xeon).", "a search for a step's saddles with the learned potential PET-MAD (139 atoms): 2,767 s on 16 vCPUs (AMD EPYC).", "rev-vdW-DF2 search for a saddle and its ends in our DFT code, with the learned potential PET-MAD choosing the steps, 2 runs (139 atoms): 1,487 to 2,284 s each on 16 vCPUs (Intel Xeon).", "rev-vdW-DF2 relaxation of a slab in our DFT code (115 atoms): 109 s on 16 vCPUs (Intel Xeon).", "rev-vdW-DF2 single point on a slab in our DFT code, with a search for lower electronic states, 3 runs (115 to 139 atoms): 36 to 530 s each on 16 vCPUs (AMD EPYC).", "r²SCAN+rVV10 single point on a slab in our DFT code, with a search for lower electronic states, 2 runs (115 to 139 atoms): 228 to 262 s each on 16 vCPUs (AMD EPYC).", "optB88-vdW single point on a slab in our DFT code, with a search for lower electronic states, 2 runs (115 to 139 atoms): 71 to 135 s each on 16 vCPUs (AMD EPYC, Intel Xeon).", "RPBE single point on a slab in our DFT code, with a search for lower electronic states, 2 runs (115 to 139 atoms): 85 to 148 s each on 16 vCPUs (AMD EPYC, Intel Xeon).", "searches for saddles and their ends with a learned potential, and not DFT (139 atoms): 22 s on one shared H100.", "rev-vdW-DF2 force constants of an adsorbate by finite differences in our DFT code, 4 runs (139 atoms): 1,009 to 1,643 s each on 16 vCPUs (AMD EPYC, Intel Xeon)."]}